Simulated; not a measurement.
{"formula": "C13H13N3O", "space_group": "Pc", "property": "relaxed structure and formation energy", "method": {"name": "r²SCAN+rVV10", "program": "dft", "known_error": "On molecular and organic crystals with hydrogen in our tests, none with a Hubbard U, it put 14 formation energies 0.1 eV per atom below their measured enthalpies, and made volumes 5% too small, on average. Its competing phases and elements may have used any of our builds. Put on one zero, their energies agreed within 0.13 meV per atom in nine of ten, but about one magnetic run in fifty ended in another state."}, "notes": ["The hull is built from a list of measured and predicted phases of these elements, in the same method. Most of those were relaxed by a learned potential and then loosely by DFT, which in a few left the potential's cell as it was.", "The formation energy leaves out zero-point energy, which matters with so much hydrogen, and in our tests those of compounds rich in N–H bonds lay 0.06 to 0.19 eV per atom below their measured enthalpies.", "The cohesive energy is relative to free atoms, and not to free molecules.", "An organic compound can lie far above the hull and still keep, since its bonds change only over high barriers.", "The groups are judged by their atoms' distances, and leave out bonds to metals.", "A label such as C1 counts that element's sites, in the structure's order.", "The formation energy is relative to graphite, H₂ molecules, O₂ molecules and N₂ molecules.", "Our list of phases has no other structure of this formula, so none was compared.", "In a crystal of molecules, the gap in r²SCAN+rVV10 was typically 35 to 45% narrower than by G₀W₀ in our tests."], "structure": {"cell": {"a": 6.465, "b": 7.986, "c": 12.309, "beta": 120.84}, "sites": [["C", "2a", 0, 0.0177, 0], ["C", "2a", 0.007, 0.476, 0.5282], ["C", "2a", 0.0101, 0.4129, 0.4233], ["C", "2a", 0.209, 0.3302, 0.4342], ["C", "2a", 0.2123, 0.4518, 0.6469], ["C", "2a", 0.2258, 0.9121, 0.5829], ["C", "2a", 0.2522, 0.1725, 0.9043], ["C", "2a", 0.3527, 0.1651, 0.0346], ["C", "2a", 0.4132, 0.3065, 0.554], ["C", "2a", 0.4118, 0.3683, 0.66], ["C", "2a", 0.6681, 0.1489, 0.4914], ["C", "2a", 0.7917, 0.433, 0.0141], ["C", "2a", 0.9101, 0.0334, 0.8699], ["H", "2a", 0.2055, 0.2796, 0.3519], ["H", "2a", 0.2163, 0.5013, 0.2308], ["H", "2a", 0.2999, 0.0822, 0.1844], ["H", "2a", 0.3454, 0.2312, 0.8621], ["H", "2a", 0.5274, 0.2205, 0.0975], ["H", "2a", 0.5688, 0.3485, 0.7533], ["H", "2a", 0.6238, 0.4929, 0.9436], ["H", "2a", 0.7517, 0.2077, 0.6693], ["H", "2a", 0.7351, 0.0167, 0.302], ["H", "2a", 0.7876, 0.3031, 0.9848], ["H", "2a", 0.7945, 0.4307, 0.1035], ["H", "2a", 0.8503, 0.426, 0.33], ["H", "2a", 0.9674, 0.0614, 0.6496], ["O", "2a", 0.5409, 0.1615, 0.3762], ["N", "2a", 0.0347, 0.1089, 0.8244], ["N", "2a", 0.6196, 0.2211, 0.5768], ["N", "2a", 0.8799, 0.0587, 0.5527]], "relaxed_in": "r²SCAN+rVV10", "before_relaxation": {"source": "a measured one from the Crystallography Open Database", "space_group": "Pc", "cell": {"a": 6.393, "b": 8.452, "c": 12.277, "beta": 119.46}, "sites": [["C", "2a", 0, 0.0197, 0], ["C", "2a", 0.0131, 0.4734, 0.529], ["C", "2a", 0.0135, 0.404, 0.4265], ["C", "2a", 0.2085, 0.3199, 0.4365], ["C", "2a", 0.2186, 0.4556, 0.6447], ["C", "2a", 0.2218, 0.9114, 0.5815], ["C", "2a", 0.244, 0.1826, 0.9045], ["C", "2a", 0.3442, 0.1699, 0.0331], ["C", "2a", 0.4128, 0.3031, 0.5539], ["C", "2a", 0.4156, 0.3717, 0.6572], ["C", "2a", 0.668, 0.143, 0.4922], ["C", "2a", 0.8003, 0.4332, 0.0159], ["C", "2a", 0.9121, 0.0394, 0.8725], ["H", "2a", 0.2032, 0.2744, 0.3644], ["H", "2a", 0.2242, 0.4983, 0.2167], ["H", "2a", 0.2876, 0.0793, 0.1694], ["H", "2a", 0.3295, 0.2383, 0.8715], ["H", "2a", 0.4956, 0.2168, 0.0873], ["H", "2a", 0.5541, 0.3611, 0.7374], ["H", "2a", 0.6512, 0.4858, 0.9555], ["H", "2a", 0.7335, 0.2121, 0.6548], ["H", "2a", 0.7605, 0.0056, 0.316], ["H", "2a", 0.8048, 0.3262, 0.9864], ["H", "2a", 0.8069, 0.427, 0.0972], ["H", "2a", 0.8748, 0.4147, 0.3465], ["H", "2a", 0.9522, 0.06, 0.6355], ["O", "2a", 0.5396, 0.1469, 0.3784], ["N", "2a", 0.0309, 0.119, 0.8253], ["N", "2a", 0.6197, 0.2179, 0.5761], ["N", "2a", 0.8819, 0.0613, 0.5534]]}}, "values": {"formation_energy_eV_per_atom": -0.117, "energy_above_hull_meV_per_atom": 159, "cohesive_energy_eV_per_atom": 5.04, "band_gap_eV": 3.13, "gap_is_direct": true, "least_direct_gap_eV": 3.13, "density_g_per_cm3": 1.38, "volume_Å3_per_atom": 9.09, "magnetic_order": "none", "covalent_groups_of_non_metals_per_formula_unit": {"C13H13N3O": 1}, "dimensions_of_bonding": 0, "is_polar": true, "nearest_neighbours_Å": {"H–N": 1.02, "C–H": 1.08, "C–O": 1.23, "C–N": 1.34, "C–C": 1.38}, "neighbours": {"C1 and C9": "1 N at 1.38 to 1.39 Å and 2 C at 1.40 Å", "C2": "3 C (1 at 1.39, 1 at 1.40 and 1 at 1.50 Å)", "C3, C4, C5, C6, C8 and C10": "1 H at 1.08 to 1.09 Å and 2 C at 1.38 to 1.40 Å (C–C–C 119 to 122°)", "C7 and C13": "1 H at 1.08 Å, 1 N at 1.34 Å and 1 C at 1.39 to 1.40 Å (N–C–C 122°)", "C11": "1 O at 1.23 Å and 2 N at 1.37 and 1.38 Å", "C12": "3 H at 1.09 Å and 1 C at 1.50 Å", "H1, H2, H3, H4, H5, H6, H7, H9, H10, H11 and H12": "1 C at 1.08 to 1.09 Å", "H8 and H13": "1 N at 1.02 to 1.03 Å, facing 1 N at 2.00 to 2.01 Å (N–H···N 159 to 160°)", "O": "1 C at 1.23 Å", "N1": "2 C at 1.34 Å (120° apart)", "N2 and N3": "1 H at 1.02 to 1.03 Å and 2 C at 1.37 to 1.39 Å (C–N–C 128 to 129°)"}, "lowest_mixture_of_other_formulas": [{"formula": "C", "share_of_atoms": 0.417}, {"formula": "NH3", "space_group": "P2_13", "share_of_atoms": 0.267, "formation_energy_eV_per_atom": -0.365, "structure_is_from": "the Materials Project"}, {"formula": "NH3·H2O", "space_group": "Pbca", "share_of_atoms": 0.233, "formation_energy_eV_per_atom": -0.675}, {"formula": "CH4", "space_group": "I-43m", "share_of_atoms": 0.083, "formation_energy_eV_per_atom": -0.258, "structure_is_from": "the Materials Project"}], "energy_above_that_mixture_meV_per_atom": 159}, "measured": ["Measured at 120 K: a = 6.393 Å, b = 8.452 Å, c = 12.277 Å and β = 119.46° (Byrne et al., Crystal Growth & Design, 2008; COD 4503664). The relaxed volume is 5.5% smaller. In the measured cell, the relaxed fractional coordinates put every atom but H within 0.13 Å of its measured place, and every H within 0.22 Å. A measured place of H is often rough, above all where it was found with X-rays, which hardly see H and put it too near the atom that it is bonded to."], "notes_on_the_results": {"notes": ["DFT reaches this structure both by itself and after a learned potential has taken the relaxation's first steps. No distortion of lower symmetry was looked for, except any that an order of spins or orbitals brings, so the crystal may be unstable against one.", "Its volume ends 6% smaller than in the measured structure from which it began. The calculation leaves out thermal and zero-point expansion.", "The strongest bonds, judged by their lengths, form separate C₁₃H₁₃ON₃ groups, and the shortest contact between those is H–N at 2.00 Å. Between atoms other than H it is N–N at 2.98 Å.", "No moments survive from a start with parallel spins.", "The band gap is direct, at the zone-boundary point k = (0.5, 0.5, 0). Here k is in the reciprocal axes of the conventional cell."]}, "run_times": {"relaxation_and_ground_state": ["The learned potential PET-MAD, first guess at the structure, which DFT may not use (60 atoms): 46 s on 4 vCPUs (AMD EPYC).", "r²SCAN+rVV10 single point, 2 runs (60 atoms, 24 k-points, spin-polarised): 16 to 23 s each on 16 vCPUs (AMD EPYC).", "r²SCAN+rVV10 relaxation, 5 runs (60 atoms): from 13 s (24 k-points, 2 steps) to 37 s (24 k-points, 14 steps) on 16 vCPUs, summing to 2.0 min.", "r²SCAN+rVV10 single point with band energies, 3 runs (60 atoms, 24 k-points): from 16 s (bands at 15 k-points) to 25 s (bands at 55 k-points) on 16 vCPUs (AMD EPYC), summing to 65 s.", "Together these used 62 vCPU-minutes."]}}